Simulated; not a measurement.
{"formula": "NaPuW2O8", "space_group": "I-4", "property": "magnetic ground state among collinear orders", "method": {"name": "r²SCAN", "program": "dft", "known_error": "On compounds of Ce, Yb and the actinides in our tests, it told rightly whether a magnet has a net moment or is an antiferromagnet in 29 of 41, and gave moments to 30 of 43 that have no magnetic order."}, "notes": ["The moments are spins alone, and a site's is that within a sphere whose radius is about 0.4 of its atom's shortest bond.", "The values with spin–orbit coupling rest on a further run, with no atom moved and the spins started along c. All the others leave it out. A small change in an actinide's spin doesn't show that the coupling matters little.", "A partly filled 5f shell has several states in r²SCAN, and a calculation can end in one that is up to 0.1 eV per atom above the lowest, with another gap and another ranking of the magnetic orders.", "The moments on plutonium are the spins alone, without the orbital moment, which opposes the spin and is usually as large or larger. The real moments on plutonium, and their order, may be quite different, or they may vanish. With five 5f electrons plutonium's real moment is about 1 μB at most, and with six it is zero, so a larger spin here doesn't mean a larger real moment.", "r²SCAN puts the filled 5f levels of plutonium too high and the empty ones too low, so the real gap may be much wider than r²SCAN's, as it was by 1.5 to 2 eV in our tests of three dioxides.", "With spin–orbit coupling a gap in r²SCAN is usually too narrow, so it needn't be nearer the real one than the gap without."], "caution": "Some of these results are doubtful; see the notes after them.", "structure": {"cell": {"a": 5.297, "c": 11.384}, "sites": [["Na", "2a", 0, 0, 0], ["Pu", "2c", 0, 0.5, 0.25], ["W", "2b", 0, 0, 0.5], ["W", "2d", 0, 0.5, 0.75], ["O", "8g", 0.1477, 0.2369, 0.4115], ["O", "8g", 0.1571, 0.7384, 0.8342]], "relaxed_in": "r²SCAN", "starting_structure": "a calculated one from the Open Quantum Materials Database"}, "values": {"magnetic_order": "ferromagnetic", "kind_of_order_is_decided_in_this_method": false, "net_moment_μB_per_formula_unit": 5.0, "magnetisation_T": 0.36, "site_moments_μB": {"Pu": 4.46}, "with_spin_orbit": {"sizes_of_spin_moments_μB": {"Pu": 4.28}, "net_spin_moment_μB_per_formula_unit": 4.84}, "without_it_on_the_same_k_points": {"sizes_of_spin_moments_μB": {"Pu": 4.46}, "net_spin_moment_μB_per_formula_unit": 5.0}, "list_of_orders_from_another_structure_or_filling": [{"order": "spins opposed in none of the Pu–Pu pairs at 5.30 Å and all at 6.81 Å", "energy_meV_per_magnetic_atom": -15.0}, {"order": "spins opposed in half of the Pu–Pu pairs at 5.30 Å and half at 6.81 Å", "energy_meV_per_magnetic_atom": -15.0}, {"order": "parallel spins with another filling of the orbitals", "energy_meV_per_magnetic_atom": -15.0}, {"order": "spins opposed in all of the Pu–Pu pairs at 5.30 Å and half at 6.81 Å", "energy_meV_per_magnetic_atom": -14.6}, {"order": "parallel spins", "energy_meV_per_magnetic_atom": 0}]}, "ground_state": {"method": "r²SCAN", "program": "dft", "energy_above_hull_meV_per_atom": 0}, "notes_on_the_results": {"notes": ["By their coarse meshes of k-points, the list's energies can be several meV off.", "The runs in the list of orders had another structure, spin state or filling of the orbitals than the ground state, so their energies don't measure the coupling of its spins.", "The magnetic order is undecided, since the lowest states are too close to rank with confidence. One of them has opposed spins and no net moment, and the values are for another.", "This is the lowest state found from 22 collinear starts. The list's distances and energies, per Pu, are from rougher runs with fewer k-points, on one structure close to the final one. With the two compared states relaxed and with the full k-points, the best other state (spins opposed in half of the pairs at 5.30 Å and half at 6.81 Å) lies within 0.1 meV per Pu of it.", "Parallel spins gain 213 meV per Pu on leaving the crystal's symmetry, under which the electrons share a degenerate level's orbitals equally. That comes from filling some of those orbitals rather than others, together with the distortion, and mostly from the filling if the atoms hardly move.", "Spin–orbit coupling, which the search of orders leaves out, splits an f shell's levels by itself, so the real crystal may gain nothing by distorting.", "A distortion to a lower symmetry strains the crystal by up to 0.3% and shifts atoms by up to 0.02 Å, which is averaged out in the structure that is given. Before that averaging, Pu has 8 O at 2.41 to 2.48 Å.", "A run with spin–orbit coupling can settle in several states, so it was started both afresh and from the saved density of a run without the coupling. The start from the density gives the values with the coupling, since it ended 150 meV per Pu atom below the fresh start, which had a gap of 0.07 eV. These starts can't rule out a still lower state. Each run that read the density was on the DFT code, and its time includes a repeat of the run that saved it."]}}